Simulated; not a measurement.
{"material": "AlN with Sc on 50% of the cation sites, with the dopants in quasi-random arrangement 2, stress-free", "wanted": "its permittivity, stiffness and piezoelectric constants", "series": ["AlN with 24 Sc on cation sites, in a cell of 48 formula units, stress-free: the dopants' arrangement changes", "AlN with n Sc on cation sites, in a cell of 48 formula units, with the dopants in quasi-random arrangement 2, stress-free: the number n changes"], "method": "Plane-wave PAW DFT in our DFT code, at 0 K, in a neutral periodic cell of 48 formula units, Al24Sc24N48, with a smooth cutoff centred at 570 eV (510 in HSE06). Structures were searched with the learned potential PET-MAD, and relaxed on the forces of r²SCAN+rVV10. The cations are in one fixed quasi-random arrangement. The cell's a and c are relaxed, and it keeps its hexagonal shape. Values in r²SCAN, PBEsol, LDA and HSE06 are each relaxed again in that functional, on its own lattice. Gaps are between the last filled and the first empty level on four k-points that include Γ, after a search for lower electronic states. Optical permittivities and Born charges are by perturbation theory, on k-points that our DFT code refines. The ions' harmonic response, the stiffness and the Berry phases are by finite differences on the k-point (¼, ¼, ¼), and in HSE06 on those four points.", "definitions": "Permittivities are relative and at fixed strain, stiffnesses are at fixed field, and piezoelectric constants are the proper ones. All are those of one domain, with no part from moving walls, hopping defects or a change of phase. Axis 3 is c, from a cation to the anion that it bonds along c, and the tensors are averaged about it. d33f = e33/C33 and e31f = e31 − e33·C13/C33 are a clamped film's, kt² = e33²/(e33² + ε₀·ε33·C33), and the sound speed is the longitudinal one at open circuit. The effective polar frequency is that at which one vibration with all the Born charges' strength would give the ions' part of the permittivity. The shifts are means along axis 3, for a field or a strain along it, and linearity is tested only there. Coordinations are Hoppe's effective ones.", "known_errors": ["Mean errors of r²SCAN+rVV10 against measurements at room temperature, with marks that were set beforehand: undoped wurtzites' stiffness, 5% on 15 values (mark 10%); undoped wurtzites' piezoelectric constants, 17% on 6 values (mark 20%); undoped wurtzites' static permittivity, 8% on 5 values (mark 15%); AlScN's stiffness, 5% on 14 values (mark 10%) and 8% on 6 changes with doping (mark 50%); AlScN's piezoelectric constants e, 10% on 11 values (mark 20%) and 22% on 2 changes with doping (mark 50%); AlScN's piezoelectric constants d, 13% on 7 values (mark 30%); d33 in wurtzite alloys other than AlScN, 57% on 4 values (mark 30%), which misses; their gain in d33, 37% on 6 changes with doping (mark 50%); AlN alloys' coupling, 36% on 7 values (mark 30%) and 65% on 2 changes with doping (mark 50%), which misses; AlN alloys' sound speed, 6% on 5 values (mark 7%) and 20% on 3 changes with doping (mark 50%); AlN alloys' static permittivity, 19% on 8 values (mark 20%); wurtzites' optical permittivity, 12% on 11 values (mark 10%) and 37% on 5 changes with doping (mark 50%), which misses.", "For AlN and its alloys alone, the sizes were off by these amounts: static permittivity −35 to +15% (9 values); constants e −13 to +24% (14 values); constants d −22 to +28% (9 values); coupling −4 to +94% (7 values); stiffness −16 to +14% (19 values); optical permittivity −6 to −3% (3 values).", "Most alloys' measured values are films' or resonators', and laboratories differ by up to about half, so that error may not all be the method's. Strained films, GaN's piezoelectric constants and hosts other than AlN, GaN and ZnO weren't checked against measurements.", "Against denser k-meshes, in three alloys, the semilocal permittivities, stiffnesses and e33 moved by 0.2% at most, and the shears' e by under 2%.", "In 8 polar cells VASP, along our DFT code's patterns of shifts, differed on average by 12.6% in the ions' part of ε33, 1.2% in e33 and 0.3% in C33.", "In 12 nitride alloys, the standard deviation between two or three quasi-random arrangements was 0 to 8% in e33, 1 to 12% in d33f and 0 to 5% in ε33."], "phases": {"wurtzite": {"static_permittivity_33": {"r²SCAN+rVV10": 19.63, "r²SCAN": 18.44, "HSE06": 19.5}, "static_permittivity_11": {"r²SCAN+rVV10": 10.24, "r²SCAN": 10.25, "HSE06": 9.96}, "optical_permittivity_33": {"r²SCAN+rVV10": 5.75, "r²SCAN": 5.68, "HSE06": 5.38}, "optical_permittivity_11": {"r²SCAN+rVV10": 5.38, "r²SCAN": 5.33, "HSE06": 5.05}, "e33_C_per_m2": {"r²SCAN+rVV10": 4.15, "r²SCAN": 3.91, "HSE06": 4.21}, "e31_C_per_m2": {"r²SCAN+rVV10": -0.96, "r²SCAN": -0.89, "HSE06": -0.94}, "e15_C_per_m2": {"r²SCAN+rVV10": -0.1, "r²SCAN": -0.11, "HSE06": -0.09}, "d33_pm_per_V": {"r²SCAN+rVV10": 119.0, "r²SCAN": 112.6, "HSE06": 143.7}, "d31_pm_per_V": {"r²SCAN+rVV10": -38.2, "r²SCAN": -36.4, "HSE06": -45.9}, "d15_pm_per_V": {"r²SCAN+rVV10": -0.8, "r²SCAN": -0.9, "HSE06": -0.7}, "d33f_pm_per_V": {"r²SCAN+rVV10": 33.43, "r²SCAN": 31.63, "HSE06": 35.53}, "e31f_C_per_m2": {"r²SCAN+rVV10": -5.62, "r²SCAN": -5.24, "HSE06": -5.9}, "thickness_coupling_kt2_percent": {"r²SCAN+rVV10": 44.4, "r²SCAN": 43.1, "HSE06": 46.4}, "C33_GPa": {"r²SCAN+rVV10": 124, "r²SCAN": 124, "HSE06": 118}, "C11_GPa": {"r²SCAN+rVV10": 287, "r²SCAN": 285, "HSE06": 290}, "C12_GPa": {"r²SCAN+rVV10": 172, "r²SCAN": 164, "HSE06": 168}, "C13_GPa": {"r²SCAN+rVV10": 139, "r²SCAN": 137, "HSE06": 140}, "C44_GPa": {"r²SCAN+rVV10": 123, "r²SCAN": 118, "HSE06": 125}, "sound_speed_along_c_km_per_s": {"r²SCAN+rVV10": 8.0, "r²SCAN": 7.93, "HSE06": 7.97}, "gap_eV": {"r²SCAN+rVV10": 2.65, "r²SCAN": 2.92, "HSE06": 3.51}, "lattice_constants_A": {"r²SCAN+rVV10": [3.394, 4.77], "r²SCAN": [3.386, 4.838], "HSE06": [3.394, 4.778]}, "no_value": {"PBEsol": "It flattened into the non-polar layered structure. It ended with a mean buckling of 0.01 Å, 24 columns flat, and its atoms 0.11 Å rms sideways from their sites.", "LDA": "It flattened into the non-polar layered structure. It ended with a mean buckling of 0.01 Å, 24 columns flat, and its atoms 0.11 Å rms sideways from their sites."}, "what_explains_them_in_r²SCAN+rVV10": {"c_over_a": 1.405, "mean_u": 0.4263, "least_and_most_buckling_of_a_column_A": [0.17, 0.5], "volume_per_cation_site_A3": 23.8, "density_g_per_cm3": 3.487, "by_element": {"Sc": {"coordination": 4.1, "bond_A": 2.1, "bader_charge_e": 1.88, "born_charge_11_33_e": [3.06, 3.36], "shift_against_N_pm_per_MV_per_cm": 0.7, "shift_against_N_pm_per_percent_of_strain": 2.41}, "Al": {"coordination": 4.0, "bond_A": 1.916, "bader_charge_e": 2.49, "born_charge_11_33_e": [2.69, 2.88], "shift_against_N_pm_per_MV_per_cm": 0.44, "shift_against_N_pm_per_percent_of_strain": 1.81}, "N": {"coordination": 3.8, "bond_A": 1.986, "bader_charge_e": -2.19, "born_charge_11_33_e": [-2.88, -3.12]}}, "largest_shear_stress_that_the_held_shape_leaves_GPa": 0.3, "effective_polar_frequency_11_33_per_cm": [595, 382], "ions'_part_of_the_permittivity_33": {"linear": 13.88, "between fields of ±1 MV/cm": 13.89}, "with_the_ions_clamped": {"e33_C_per_m2": -0.32, "C33_GPa": 316}, "ions'_part_of_e33_C_per_m2": {"linear": 4.47, "between strains of ±0.5%": 4.47}}}}, "changes": {"from": "AlN with Sc on 50% of the cation sites, stress-free", "the wurtzite phase's static permittivity along c": {"r²SCAN+rVV10": 1.46, "r²SCAN": 1.42, "HSE06": 1.79, "methods_agree_on_the_sign": "yes"}, "the wurtzite phase's e33, in C/m²": {"r²SCAN+rVV10": 0.21, "r²SCAN": 0.31, "HSE06": 0.3, "methods_agree_on_the_sign": "yes"}, "the wurtzite phase's d33 with its plane clamped, in pm/V": {"r²SCAN+rVV10": 1.5, "r²SCAN": 3.92, "HSE06": 3.15, "methods_agree_on_the_sign": "yes"}, "the wurtzite phase's thickness coupling kt², in %": {"r²SCAN+rVV10": 0.5, "r²SCAN": 3.3, "HSE06": 1.7, "methods_agree_on_the_sign": "yes"}, "the wurtzite phase's C33, in GPa": {"r²SCAN+rVV10": 0, "r²SCAN": -6, "HSE06": -3, "methods_agree_on_the_sign": "too close to tell"}}, "r²SCAN+rVV10_structure_of_the_wurtzite_phase": {"cell_A": [[10.183, 0.0, 0.0], [0.0, 11.759, 0.0], [0.0, 0.0, 9.541]], "fractional_positions": {"Sc": "0.0065 0.0032 0.9920; 0.0105 0.1713 0.7342; 0.0002 0.4957 0.9840; 0.0102 0.6623 0.2410; 0.0083 0.6698 0.7437; 0.3286 0.0003 0.9941; 0.4991 0.2540 0.9821; 0.3281 0.1762 0.2385; 0.4923 0.4272 0.2548; 0.3243 0.0084 0.4934; 0.3208 0.5020 0.9921; 0.5017 0.7429 0.9926; 0.4953 0.9080 0.2442; 0.4899 0.7365 0.4932; 0.4977 0.9173 0.7406; 0.6674 0.1767 0.2436; 0.8401 0.4135 0.2458; 0.6685 0.0077 0.4850; 0.6698 0.1725 0.7422; 0.6707 0.4983 0.9891; 0.8438 0.9213 0.2416; 0.8386 0.7458 0.4814; 0.6708 0.6595 0.7343; 0.8350 0.9147 0.7464", "Al": "0.1550 0.2547 0.0105; 0.0093 0.1668 0.2651; 0.1620 0.4186 0.2618; 0.0073 0.9981 0.5085; 0.1732 0.2580 0.5026; 0.1682 0.4121 0.7517; 0.1666 0.7550 0.0093; 0.1674 0.9165 0.2600; 0.0017 0.4944 0.5147; 0.1673 0.7472 0.5037; 0.1720 0.9136 0.7523; 0.4924 0.2599 0.5167; 0.3235 0.1749 0.7615; 0.4914 0.4203 0.7474; 0.3246 0.6621 0.2577; 0.3220 0.5002 0.5120; 0.3254 0.6683 0.7557; 0.6708 0.9998 0.0152; 0.8445 0.2405 0.0093; 0.8371 0.2562 0.5035; 0.8352 0.4066 0.7571; 0.8316 0.7498 0.0168; 0.6636 0.6552 0.2650; 0.6695 0.4863 0.5137", "N": "0.0218 0.0099 0.2113; 0.1518 0.2623 0.2111; 0.0081 0.1671 0.4695; 0.1627 0.4173 0.4630; 0.0152 0.9933 0.7119; 0.1819 0.2604 0.6983; 0.0040 0.1762 0.9532; 0.1634 0.4028 0.9464; 0.0118 0.4940 0.2022; 0.1814 0.7601 0.2081; 0.0147 0.6539 0.4720; 0.1554 0.9077 0.4581; 0.9994 0.4878 0.7198; 0.1816 0.7583 0.6998; 0.9995 0.6813 0.9764; 0.1679 0.9046 0.9493; 0.3228 0.9983 0.2228; 0.4987 0.2617 0.1973; 0.3356 0.1858 0.4584; 0.4932 0.4210 0.4807; 0.3224 0.0132 0.7230; 0.4836 0.2565 0.7233; 0.3133 0.1754 0.9667; 0.4945 0.4256 0.9490; 0.3122 0.5053 0.2122; 0.4975 0.7270 0.2268; 0.3139 0.6551 0.4562; 0.4942 0.9130 0.4719; 0.3244 0.5044 0.7137; 0.4883 0.7391 0.7197; 0.3152 0.6742 0.9525; 0.5125 0.9206 0.9768; 0.6653 0.0023 0.2252; 0.8530 0.2388 0.2110; 0.6625 0.1903 0.4736; 0.8388 0.4170 0.4668; 0.6674 0.0027 0.7028; 0.8395 0.2575 0.6991; 0.6836 0.1583 0.9721; 0.8336 0.3958 0.9603; 0.6686 0.5043 0.2086; 0.8210 0.7411 0.2267; 0.6662 0.6445 0.4710; 0.8485 0.9260 0.4643; 0.6690 0.4792 0.7159; 0.8385 0.7485 0.6975; 0.6843 0.6712 0.9536; 0.8259 0.9114 0.9834"}}, "run_times": ["one phase's search with PET-MAD, and its r²SCAN+rVV10 relaxations in our DFT code, 2 runs (96 atoms): 179 to 301 s each on 8 vCPUs (AMD EPYC).", "r²SCAN+rVV10 relaxations and responses to fields and strains, for 1 phase, in our DFT code (96 atoms): 1,053 s on 16 vCPUs (AMD EPYC).", "the phases relaxed again in r²SCAN, in our DFT code, with steps from PET-MAD (96 atoms): 79 s on 8 vCPUs (AMD EPYC).", "r²SCAN relaxations and responses to fields and strains, for 1 phase, in our DFT code (96 atoms): 1,111 s on 16 vCPUs (Intel Xeon).", "the phases relaxed again in PBEsol, in our DFT code, with steps from PET-MAD (96 atoms): 79 s on 8 vCPUs (AMD EPYC).", "the phases relaxed again in LDA, in our DFT code, with steps from PET-MAD (96 atoms): 105 s on 8 vCPUs (AMD EPYC).", "HSE06 relaxations and responses to fields and strains, for 1 phase, in our DFT code (96 atoms): 170 s on one H200."]}